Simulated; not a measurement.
{"formula": "Sr2ScO3F", "space_group": "P4/nmm", "property": "surface energy and band edges", "of": {"face": "(1 0 1)", "termination": "O (out of ScO), with Sc (out of ScO) at 0.09 Å and OF at 0.72 Å beneath it as cut"}, "method": {"name": "r²SCAN on a slab, with HSE06 for the band edges that are marked so", "program": "dft", "known_error": "In our tests on ten faces, ionisation energies were on average 0.4 eV off in HSE06 and 0.8 in r²SCAN, and up to 1.1 and 1.7 too low (MgO), and seven faces' affinities 0.3 and 0.4 eV off on average, and up to 0.9 and 1.2; the surface energy is untested."}, "notes": ["The band edges are the crystal's own, and leave out the face's states in the gap.", "The cut isn't flat, but goes round some atoms.", "The cut breaks 14.7 Sr–O (2.52 to 2.87 Å), 7.3 Sr–F (2.94 Å), 3.7 Sc–F (2.49 Å) and 3.7 Sc–O (2.05 Å) bonds per nm², for the two new faces together.", "The slab is bare and stoichiometric. A learned potential (PET-OMat) chose its cut and starting positions, from which r²SCAN relaxed it, with its middle held. A reconstruction may have been missed.", "The remaining notes are on the crystal's structure and ground state.", "The gap in r²SCAN is typically 20 to 30% too narrow, by our tests."], "caution": "Some of these results are doubtful; see the notes after them.", "structure": {"origin_choice": 2, "cell": {"a": 4.044, "c": 12.876}, "sites": [["Sr", "2c", 0.25, 0.25, 0.104], ["Sr", "2c", 0.25, 0.25, 0.378], ["Sc", "2c", 0.25, 0.25, 0.7626], ["O", "2c", 0.25, 0.25, 0.9175], ["O", "4f", 0.75, 0.25, 0.2613], ["F", "2c", 0.25, 0.25, 0.5691]], "relaxed_in": "r²SCAN", "starting_structure": "a calculated one, made by putting other elements into a structure from the Materials Project or the Crystallography Open Database and relaxing it with the learned potential PET-OMat", "slab": {"atoms": 70, "thickness_A": 19.3, "surface_cell": {"a": 4.04, "b": 13.5, "gamma": 90.0}}}, "values": {"surface_energy_J_per_m2": 0.8, "ionisation_energy_eV": 4.75, "electron_affinity_eV": 0.46, "ionisation_energy_hse06_eV": 5.4, "electron_affinity_hse06_eV": 0.18, "gap_at_face_eV": 3.72, "empty_surface_states_below_conduction_bottom_eV": 0.57, "tensile_surface_stress_averaged_over_directions_N_per_m": 1.4, "outer_atoms_move_out_from_slab_middle_A": {"O": 0.06}}, "ground_state": {"method": "r²SCAN", "program": "dft", "energy_above_hull_meV_per_atom": 18, "magnetic_order": "none"}, "notes_on_the_results": {"notes": ["The lowest of the face's empty states lies only 1.03 eV under the vacuum level, and so may reach well outside the face."]}, "run_times": {"this_property": ["The learned potential PET-OMat, first guess at the structure, which DFT may not use (14 atoms): 10 s on 4 vCPUs (AMD EPYC).", "The learned potential PET-OMat, screening and relaxations of candidate slabs, 3 runs (at most 128 atoms): from 61 s (1 face) to 5.9 min (12 faces) on 16 vCPUs (AMD EPYC), summing to 8.9 min.", "r²SCAN relaxation in a fixed cell (14 atoms, 16 k-points, cell with vacuum, 5 steps): 12 s on 4 vCPUs (Intel Xeon).", "r²SCAN relaxation in a fixed cell, 5 runs (cell with vacuum): from 9 s (28 atoms, 16 k-points, 4 steps) to 54 s (70 atoms, 8 k-points, 7 steps) on 16 vCPUs, summing to 2.6 min.", "r²SCAN single point, 8 runs: from 5 s (14 atoms, 50 k-points) to 39 s (42 atoms, 3 k-points, cell with vacuum) on 4 vCPUs, summing to 2.2 min.", "r²SCAN single point, 4 runs (10 k-points, cell with vacuum): from 14 s to 31 s (both of those: 42 atoms) on 16 vCPUs, summing to 99 s.", "r²SCAN single point with band energies, 3 runs (cell with vacuum): from 13 s (28 atoms, 25 k-points, bands at 23 k-points) to 57 s (70 atoms, 10 k-points, bands at 21 k-points) on 16 vCPUs (AMD EPYC), summing to 2.1 min.", "r²SCAN single point with band energies (14 atoms, 36 k-points, bands at 1 k-point): 7 s on 4 vCPUs (Intel Xeon).", "HSE06 single point with band energies (14 atoms, 36 k-points, bands at 1 k-point): 8 s on 16 vCPUs (Intel Xeon).", "HSE06 single point, 3 runs (cell with vacuum): from 10 s (14 atoms, 9 k-points) to 72 s (42 atoms, 3 k-points) on 16 vCPUs, summing to 1.8 min.", "Together these used 4.8 vCPU-hours.", "These runs were for 3 cuts of its faces together."]}}